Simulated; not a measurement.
{"formula": "YNi2Ge", "space_group": "P6_3/mmc", "property": "relaxed structure and formation energy", "method": {"name": "r²SCAN", "program": "dft", "known_error": "On alloys and other crystals with few anions or none in our tests, it missed measured formation enthalpies by 0.05 eV per atom and volumes by 1.5% on average. Its competing phases and elements may have used any of our builds. Put on one zero, their energies agreed within 0.13 meV per atom in nine of ten, but about one magnetic run in fifty ended in another state."}, "notes": ["A learned potential took the relaxation's first steps, and DFT finished it. No distortion of lower symmetry was looked for, except any that an order of spins or orbitals brings, so the crystal may be unstable against one.", "The hull is built from a list of measured and predicted phases of these elements, in the same method. Most of those were relaxed by a learned potential and then loosely by DFT, which in a few left the potential's cell as it was.", "In our tests the cohesive energies of 22 transition metals missed by 0.4 eV per atom on average, and a compound carries its elements' errors in proportion.", "The states at the Fermi level are averaged over about 0.1 eV.", "The formation energy is relative to hcp Y (ferromagnetic in r²SCAN, unlike the real metal; the moments lower that metal by about 40 meV per Y atom), ferromagnetic fcc Ni and diamond Ge."], "values": {"formation_energy_eV_per_atom": -0.602, "energy_above_hull_meV_per_atom": 54, "cohesive_energy_eV_per_atom": 4.93, "band_gap_eV": 0.0, "states_at_fermi_level_per_eV_per_atom": 0.58, "unenhanced_sommerfeld_coefficient_mJ_per_K2_per_mol_of_atoms": 1.38, "density_g_per_cm3": 7.15, "volume_Å3_per_atom": 16.19, "magnetic_order": "none", "dimensions_of_bonding": 3, "is_polar": false, "nearest_neighbours_Å": {"Ni–Ge": 2.4, "Y–Ni": 2.81}, "neighbours": {"Y": "8 Ni (2 at 2.81 and 6 at 2.92 Å) and 6 Ge at 3.26 Å", "Ni": "3 Ge at 2.40 Å, 3 Ni at 2.58 Å and 4 Y (1 at 2.81 and 3 at 2.92 Å)", "Ge": "6 Ni at 2.40 Å and 6 Y at 3.26 Å [distorted icosahedron]"}, "lowest_mixture_of_other_formulas": [{"formula": "YNi4Ge", "space_group": "Cmmm", "share_of_atoms": 0.5, "formation_energy_eV_per_atom": -0.48, "structure_is_by_analogy": true}, {"formula": "YNiGe", "space_group": "Pnma", "share_of_atoms": 0.5, "formation_energy_eV_per_atom": -0.831, "structure_is_from": "the Materials Project"}], "energy_above_that_mixture_meV_per_atom": 54}, "structure": {"cell": {"a": 4.057, "c": 9.089}, "sites": [["Y", "2c", "1/3", "2/3", 0.25], ["Ni", "4f", "1/3", "2/3", 0.559], ["Ge", "2a", 0, 0, 0]], "relaxed_in": "r²SCAN", "before_relaxation": {"source": "a calculated one from the Alexandria database", "space_group": "P6_3/mmc", "cell": {"a": 4.102, "c": 9.067}, "sites": [["Y", "2c", "1/3", "2/3", 0.25], ["Ni", "4f", "1/3", "2/3", 0.563], ["Ge", "2a", 0, 0, 0]]}}, "notes_on_the_results": {"notes": ["Another structure of this formula, one built by analogy with a form of YPd₂Ge, in space group Pnma, lies 15 meV per atom below the crystal. That structure has a formation energy of −0.616 eV per atom and 15.7 Å³ per atom, and is listed with 16 atoms in its primitive cell. On its own mesh of k-points, that structure's gap is zero in r²SCAN.", "No lower state came from starting with parallel or opposed spins."]}, "run_times": {"relaxation_and_ground_state": ["The learned potential PET-OMat, first guess at the structure, which DFT may not use (8 atoms): 9 s on 4 vCPUs (AMD EPYC).", "r²SCAN single point, 10 runs (8 atoms): from 10 s (324 k-points, light settings) to 26 s (324 k-points, spin-polarised, light settings) on 4 vCPUs (Intel Xeon), summing to 3.0 min.", "r²SCAN single point, 2 runs (16 atoms, 200 k-points, spin-polarised, light settings): 27 to 31 s each on 16 vCPUs (Intel Xeon).", "r²SCAN relaxation (8 atoms, 405 k-points, 6 steps): 23 s on 4 vCPUs (Intel Xeon).", "r²SCAN relaxation (8 atoms, 864 k-points, 4 steps): 9 s on 16 vCPUs (Intel Xeon).", "r²SCAN single point with band energies (8 atoms, 500 k-points, bands at 158 k-points): 29 s on 4 vCPUs (Intel Xeon).", "Together these used 34 vCPU-minutes."]}}